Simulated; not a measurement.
{"formula": "Fe3Ge4", "space_group": "C2/m", "property": "electric field gradients and quadrupole couplings", "method": {"name": "r²SCAN", "program": "dft", "known_error": "In our tests on 74 crystals, none a known magnet or with a U, 83 quadrupole couplings lay typically 10% from the measured ones, but small ones can be far off, and in four salts with nearly degenerate d orbitals Fe's Mössbauer splittings were mostly 1.6 to 3 times too large."}, "notes": ["The gradients are for atoms at rest. Vzz is the tensor's principal value of largest size. A coupling is the size of eQVzz/h, for the isotope's tabulated quadrupole moment Q (Stone, IAEA, INDC(NDS)-0833, 2021). A site's number counts its element's sites in the structure's order.", "The gradients are those of the magnetic state, whose order, uneven filling of the orbitals or slight distortion can give a site a gradient or an asymmetry that the structure's symmetry forbids. Where it makes a site's atoms differ, the largest is given. An NQR line leaves out the hyperfine field of that order, which would split it.", "The remaining notes are on the crystal's structure and ground state.", "r²SCAN puts the magnetic metals Cr, Fe and Co too low in energy beside many of their compounds, so one that has been made can seem unstable, most of all where that element is among its competing phases.", "r²SCAN can give a metal moments that are too large, or that the real one lacks, and can choose the wrong order."], "caution": "Some of these results are doubtful; see the notes after them.", "values": {"sites": {"Fe1": {"Vzz_1e21_V_per_m2": -5.06, "asymmetry": 0.61}, "Fe2": {"Vzz_1e21_V_per_m2": 3.9, "asymmetry": 0.26}, "Ge1": {"Vzz_1e21_V_per_m2": -13.5, "asymmetry": 0.08, "Vzz_axis": "at 28° to its shortest bond (to Fe)", "isotope": "73Ge", "quadrupole_coupling_size_MHz": 64.0, "highest_NQR_line_MHz": 10.7}, "Ge2": {"Vzz_1e21_V_per_m2": -6.45, "asymmetry": 0.89, "Vzz_axis": "along b", "isotope": "73Ge", "quadrupole_coupling_size_MHz": 30.6, "highest_NQR_line_MHz": 4.76}}}, "structure": {"cell": {"a": 11.506, "b": 3.838, "c": 4.908, "beta": 105.96}, "sites": [["Fe", "2a", 0, 0, 0], ["Fe", "4i", 0.2091, 0, 0.3562], ["Ge", "4i", 0.1786, 0, 0.8362], ["Ge", "4i", 0.4388, 0, 0.675]], "relaxed_in": "r²SCAN", "starting_structure": "a guess, made by putting other elements into a known structure and scaling its cell"}, "ground_state": {"method": "r²SCAN", "program": "dft", "energy_above_hull_meV_per_atom": 89, "magnetic_order": "antiferromagnetic"}, "notes_on_the_results": {"notes": ["By Löwdin's projections, Ge1's p orbital along the axis of Vzz holds 1.12 electrons, and the two across it 0.86 each on average; Ge2's p orbital along the axis of Vzz holds 1.05 electrons, and the two across it 0.91 each on average. These counts move charge from anions to cations, so they compare only between sites with like neighbours, and to about 0.03 electron. In our tests such counts followed large changes of a gradient, but not always those of about 10%.", "At Fe1 and Fe2, a coarser mesh of k-points may change the gradient by up to a quarter, or by 0.04 × 10²¹ V/m² where it is small.", "Where the asymmetry is near 1, Vzz's sign and axis say little."]}, "run_times": {"this_property": ["r²SCAN single point with electric field gradients, 2 runs (14 atoms, spin-polarised): 37 s (480 k-points) and 67 s (960 k-points) on 16 vCPUs (AMD EPYC).", "r²SCAN single point (14 atoms, 480 k-points, spin-polarised): 48 s on 16 vCPUs (AMD EPYC).", "Together these used 41 vCPU-minutes."]}}